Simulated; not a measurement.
{"formula": "Ba3Fe2InO8", "space_group": "P-3m1", "property": "magnetocrystalline anisotropy and orbital moments", "method": {"name": "r²SCAN with spin–orbit coupling, in the projected form, by second variation", "program": "dft", "known_error": "On insulators with first-row d³ or high-spin d⁵ ions in our tests, it missed the measured anisotropy by up to 0.35 meV per magnetic atom. On eight of those in the DFT code, second variation missed by up to 0.13 meV, which was half of that crystal's measured value, and gave the wrong sign for one with a tiny anisotropy. r²SCAN has no unique form for spins that can tilt. On 60 random magnets with small cells, in the DFT code but with older PAW data and coarser k-meshes, the spin–orbit part in its multicollinear form, which we trust less, differed from the projected form's by a median of 21%, and had the other sign for 6. In the projected form, second variation came within 10% of self-consistent runs for 56 of the 58 of those that had both."}, "notes": ["The anisotropy is for 0 K, and includes the dipolar energy. We haven't tested the orbital moments against measurements.", "An element's sites are numbered as they come in the structure.", "The remaining notes are on the crystal's structure and ground state.", "In our tests on oxides, the gap in r²SCAN with a U missed measured ones by 0.5 eV on average, and was about as often too wide as too narrow.", "r²SCAN+U can choose the wrong magnetic order, or give one to a crystal that really has none."], "caution": "The crystal's structure or ground state is in some doubt; see the notes after the results.", "structure": {"cell": {"a": 5.861, "c": 7.47}, "sites": [["Ba", "1a", 0, 0, 0], ["Ba", "2d", "1/3", "2/3", 0.3448], ["Fe", "2d", "1/3", "2/3", 0.7815], ["In", "1b", 0, 0, 0.5], ["O", "2d", "1/3", "2/3", 0.0176], ["O", "6i", 0.1666, 0.8334, 0.6782]], "relaxed_in": "r²SCAN+U (U = 2.5 eV on Fe)", "starting_structure": "a calculated one from the Alexandria database"}, "values": {"anisotropy_constant_MJ_per_m3": 0.22, "anisotropy_energy_meV_per_magnetic_atom": 0.15, "easy_axis": "[0.50 1 −0.24]", "hard_axis": "[124]", "direction_is_clear_of_the_known_error": false, "orbital_moments_μB": {"spins along [0.50 1 −0.24]": {"Fe": 0.001, "O1": 0.007}, "spins along a": {"Fe": 0.005, "O1": 0.008}}}, "ground_state": {"method": "r²SCAN+U", "program": "dft", "energy_above_hull_meV_per_atom": 74, "magnetic_order": "antiferromagnetic"}, "notes_on_the_results": {"notes": ["In the calculated order, spins are opposed in 2/3 of the Fe–Fe pairs at 4.70 Å and in 2/3 at 5.40 Å. The real crystal's pattern can be another.", "Spin–orbit coupling is added to the collinear state by second variation. In r²SCAN the spin moments within atomic spheres are Fe ±3.24; O1 ±0.18; O2 ±0.14 and ±0.11 μB. This calculation leaves out the U, so its moments and gap differ from the ground state's.", "The easiest direction comes out as [0.50 1 −0.24]. Spins along a cost 0.155 meV per magnetic atom more, and along [124], the hardest, 0.334. The barrier between the first two is K = 0.223 MJ/m³, to within about 0.003 from the k-points and their smearing. In our tests on insulators semilocal functionals have missed by as much as this K, so which direction is easiest is in some doubt. The order has less symmetry than the crystal, and this is for the domain whose spins are reversed by the shortest step along [110] and kept by that along a.", "In meV per magnetic atom, the energy along a less that along [0.50 1 −0.24] is made of +0.159 from spin–orbit coupling in second variation and −0.004 from the dipolar fields between the atoms (without a sample's shape). Half the change in each element's spin–orbit energy is Ba −0.004, Fe +0.167, In −0.011, O +0.007. That splits what two elements cause together equally between them, and would add up to the first part if second order were exact.", "Orbital moments are means over a site's atoms, projected on orthogonalised (Löwdin) atomic orbitals, in second variation, and positive where parallel to the atom's spin.", "The dipolar part is summed over the spin density of the run without spin–orbit coupling. It leaves out each atom's field on itself, taking an atom to be all the points that lie nearest to it.", "In its projected form, r²SCAN sees the spin density only along the direction that is being tested, so a tilt of the spins away from that direction has no exchange field.", "The finest k-mesh has 768 points, with a smearing of 0.1 eV. The directions are compared by their free energies at that smearing. The PAW data and the cutoff, of 594 eV, are the defaults of the DFT code.", "The remaining notes are on the crystal's structure and ground state.", "In its magnetic order, a distortion strains the crystal by up to 1.1% and shifts atoms by up to 0.07 Å, which is averaged out in the structure that is given."]}, "run_times": {"this_property": ["r²SCAN single point (28 atoms, 96 k-points, spin-polarised): 22 s on 8 vCPUs (Intel Xeon).", "NumPy and SciPy, dipolar sum over the spin density: 10 s on 8 vCPUs (Intel Xeon).", "r²SCAN single point with force-theorem magnetic anisotropy, continued from the converged state (28 atoms, 96 k-points, 768-point k-mesh for the non-self-consistent bands, spin-polarised): 7.6 min on 8 vCPUs (Intel Xeon).", "Together these used 65 vCPU-minutes."]}}